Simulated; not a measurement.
{"formula": "KNa2CuBr4", "space_group": "Cmcm", "property": "spin–orbit splittings at the band edges", "method": {"name": "r²SCAN with spin–orbit coupling", "program": "dft", "known_error": "In our tests on 11 semiconductors with no atom heavier than tellurium, r²SCAN's split-off energies were typically 5% under the measured ones (in Carrier and Wei, arXiv:cond-mat/0403409), while its gaps are usually too narrow, and its spin splittings have had only one test against measurement (Sakano et al., arXiv:1205.3005)."}, "notes": ["The bands, and so the gap, were made self-consistent with spin–orbit coupling, with no atom moved.", "The crystal has an inversion, which with time reversal keeps every level twofold, so no band's spins are split.", "The remaining notes are on the crystal's structure and ground state.", "r²SCAN binds monovalent Cu in halides too weakly against divalent Cu and the metal, by 0.3 to 0.5 eV for each Cu atom in our tests against measurement. So it makes the real CuCl, CuBr and CuI unstable, and halides with less Cu too stable.", "r²SCAN+rVV10 puts Cu's and Ag's filled d levels too high, so such a compound's gap is typically 1 to 2 eV too narrow, and can close."], "values": {"r²SCAN_gap_without_the_coupling_eV": 2.71, "r²SCAN_gap_with_the_coupling_eV": 2.69, "valence_top_at": "Γ", "conduction_bottom_at": "Γ", "valence_spin_splitting_meV": 0, "valence_spin_splitting_coefficient_α_eV_Å": 0, "conduction_spin_splitting_meV": 0, "conduction_spin_splitting_coefficient_α_eV_Å": 0}, "structure": {"cell": {"a": 4.161, "b": 14.099, "c": 14.589}, "sites": [["K", "4c", 0, 0.1146, 0.25], ["Na", "8f", 0, 0.3707, 0.0542], ["Cu", "4c", 0, 0.8405, 0.25], ["Br", "4a", 0, 0, 0], ["Br", "4c", 0, 0.4352, 0.25], ["Br", "8f", 0, 0.2656, 0.6178]], "relaxed_in": "r²SCAN+rVV10", "starting_structure": "a calculated one from the Alexandria database"}, "ground_state": {"method": "r²SCAN+rVV10", "program": "dft", "energy_above_hull_meV_per_atom": 22, "magnetic_order": "none"}, "notes_on_the_results": {"notes": ["Without the coupling, neither edge is a threefold level that lies clear of the other bands, so no split-off energy is given."]}, "run_times": {"this_property": ["r²SCAN single point, 2 runs (16 atoms): 11 s (24 k-points) and 24 s (96 k-points) on 4 vCPUs (Intel Xeon).", "r²SCAN single point with band energies (16 atoms, 24 k-points, bands at 60 k-points): 13 s on 16 vCPUs (Intel Xeon).", "r²SCAN single point with band energies (16 atoms, 24 k-points, bands at 6 k-points): 12 s on 4 vCPUs (Intel Xeon).", "r²SCAN+SOC single point with band energies (16 atoms, 24 k-points, with a search for the band edges over many further k-points): 8 s on 16 vCPUs (AMD EPYC).", "Together these used 8.7 vCPU-minutes."]}}